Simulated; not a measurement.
{"step": "Ti(CH3)(NH2)Cl3* + H* → Ti(NH2)Cl3* + CH4*", "face": "TiN(100)", "about": "Part of a network of reactions for the thermal atomic layer deposition of TiN on itself. The slab was cut from the crystal at rev-vdW-DF2's lattice (a = 4.230 Å), and is 6.4 Å thick, with its lowest 50% of atoms held and N and Ti outermost. In rev-vdW-DF2 it had the lowest surface energy of 6 endings with the film's own formula, of 6 low-index faces that aren't polar, each in its smallest cell. In rev-vdW-DF2's tests of this slab with Cl, CO and an adatom, a finer k-mesh than the energies' moved an energy of adsorption by up to 0.03 eV (1.4%), a wider cell (where the site was the same) by 0.010 eV (0.5%), and more held layers by 0.12 eV (6.2%), where the percentages are of those energies' mean size. Its low work function can bring the program's warning of density in the vacuum, but 7.5 Å more vacuum moved the energies of NH₃, NH₂ and Br by under 0.001 eV (0.1% of their binding). Vibrations are taken on a rigid slab, so by the reduced mass the stretch of a bond to one of its N, other than H's, can be a quarter or more too low.", "method": "Plane-wave PAW DFT in our DFT code. rev-vdW-DF2 made the structures and vibrations, from starts that learned potentials proposed, and r²SCAN+rVV10, optB88-vdW and RPBE are single points on those structures. optB88-vdW is close kin to rev-vdW-DF2, so their agreement shows little, and RPBE has no dispersion, so it binds large fragments too weakly. A star marks what is adsorbed. Each fragment is alone in its cell on a clean face, where a film that grows is crowded and rough. Energies are electronic, with no zero-point energy unless they say so. The slab is Ti48N48, with its lowest 48 atoms held, in a cell of 1.07 nm² by 25 Å, with a dipole correction. Its k-mesh is 2×2 shifted for structures and 3×3 for energies, which are extrapolated from a Gaussian smearing of 0.2 eV. Each energy had a search for lower electronic states. rev-vdW-DF2's also tested for a magnet, and the other methods have spin only where it found one. Wavenumbers are with the slab held still, so by the reduced mass the stretch of a bond to one of its atoms is too low, by up to about half where that atom is much the lighter. Reactants and products are each at their lowest found, and apart, from runs that aren't among those timed here. Atoms count as bonded within 1.22 times the sum of their covalent radii plus 0.1 Å, and hollows of different stacking aren't told apart.", "search": "The learned potential PET-MAD began 18 scans and 40 guesses with the bonds half made, and refined the lowest, which it also tried at 24 other places. Another learned potential climbed from 32 copies of the lowest tops. DFT tried 1 of the lowest paths, and a lower one may exist. Moves between sites and conformers are taken to be faster than the step. One calculator jumped between all these structures, which is the likely cause of any warning on its trajectory's energy.", "known_errors": ["Against 15 barriers of small molecules on Ru, Rh, Ir and NiAl, derived from measurements (three are those of functionals that match molecular beams, one of them RPBE), the mean absolute error was 0.41 eV (46% of the mean size) in rev-vdW-DF2, 0.50 (55%) in r²SCAN+rVV10, 0.35 (39%) in optB88-vdW and 0.16 (18%) in RPBE. On average rev-vdW-DF2 put the 7 from the gas 0.56 eV (77%) too low, the 5 splittings on the surface 0.29 eV (31%) too low and the 3 recombinations 0.28 eV (22%) too high. In rev-vdW-DF2, 29 differences between them of over 0.2 eV (0.87 on average) were 58% off, and 86% had the right sign. So rev-vdW-DF2 missed our pass mark (0.2 eV and 25%, with differences under 50% off and 85% right in sign). RPBE met it. Trends between faces are barely tested. No measured case had a halogen, a precursor or a large ligand, or was on Mo or a silicide.", "In all 26 whole reactions that were checked against tabulated enthalpies (of metal halides, carbonyls and RuO₄), all four methods put the way from the gaseous precursor to the film too far uphill, by a mean 1.6 to 1.9 eV a molecule (47% to 57% of the mean size). Their spread doesn't show this error, and how it's shared among the steps is unknown.", "A random 162 steps were searched again on PET-MAD alone, about three times as hard and from another seed. In rev-vdW-DF2 its top was over 0.1 eV lower (about 14% of a typical barrier) in 24, and that much higher in 11. Only 10 of the lower ones were converged saddles that lead to the products, and those were at most 0.5 eV lower.", "As a test of the program alone, VASP made r²SCAN+rVV10 single points on the same structures for 1099 steps of smaller fragments without spin. Its barriers differed from our DFT code's by a mean 0.004 eV (0.6% of their mean size), and by at most 0.03."], "outcome": "The top is a saddle that was converged on DFT's forces, with a negative curvature along its mode. DFT relaxations from its two sides gave the structures before and after it. Those could stop at 0.05 eV/Å, so either may be a shelf and no true minimum.", "top_above_the_reactants_eV": {"rev-vdW-DF2": 1.14, "r²SCAN+rVV10": 1.39, "optB88-vdW": 1.32, "RPBE": 1.3, "range": "0.25 eV, 19% of their mean size (0.25 eV without RPBE)"}, "reaction_energy_eV": {"rev-vdW-DF2": -1.51, "r²SCAN+rVV10": -1.3, "optB88-vdW": -1.42, "RPBE": -1.55, "range": "0.25 eV, 17% of their mean size (0.21 eV without RPBE)", "signs": "agree"}, "rates": {"about": "By transition-state theory, at kT/h over the highest in free energy of the top and the two sides, with no tunnelling, diffusion or count of equivalent paths. Where two fragments meet, a constant is per site, and is to be multiplied by both coverages. The adsorbate's atoms vibrate harmonically on a rigid slab, with imaginary modes and those under 50 cm⁻¹ raised to that, which understates the entropy of what is loosely bound.", "°C": [200, 300, 400], "forward": {"rev-vdW-DF2_zero_point_change_to_the_top_eV": 0.02, "rev-vdW-DF2_prefactor_over_the_top_at_300_°C_per_s": "2.0e+12", "log10_rate_constant_per_s": {"rev-vdW-DF2": [0.0, 2.1, 3.6], "r²SCAN+rVV10": [-2.8, -0.2, 1.7], "optB88-vdW": [-2.0, 0.4, 2.2], "RPBE": [-1.8, 0.6, 2.3], "range": [2.8, 2.3, 1.9], "range_without_RPBE": [2.8, 2.3, 1.9]}}, "backward": {"rev-vdW-DF2_zero_point_change_to_the_top_eV": -0.13, "rev-vdW-DF2_prefactor_over_the_top_at_300_°C_per_s": "9.0e+10", "log10_rate_constant_per_s": {"rev-vdW-DF2": [-15.8, -11.2, -7.9], "r²SCAN+rVV10": [-16.4, -11.6, -8.3], "optB88-vdW": [-16.8, -12.0, -8.6], "RPBE": [-18.0, -13.0, -9.5], "range": [2.2, 1.8, 1.6], "range_without_RPBE": [1.0, 0.8, 0.7]}}}, "in_rev-vdW-DF2": {"apart": {"Ti(CH3)(NH2)Cl3*": "Ti to 1 N and 4 Ti; Cl to 1 Ti (×3); N to 1 Ti", "H*": "H to 1 Ti", "Ti(NH2)Cl3*": "Ti to 1 N and 4 Ti; Cl to 1 Ti (×3); N to 1 Ti", "CH4*": "no bond to the slab"}, "along_the_path": {"before": {"eV_against_the_top_on_the_structures_mesh": -0.46, "parting_Ti1–C2_Å": 2.24, "forming_C2–H12_Å": 2.36, "bonded": "Ti to 1 N and 4 Ti; C to 1 Ti; Cl to 1 Ti (×2); N to 1 Ti; H to 1 N"}, "top": {"eV_against_the_top_on_the_structures_mesh": 0.0, "parting_Ti1–C2_Å": 2.52, "forming_C2–H12_Å": 1.5, "bonded": "Ti to 1 N and 4 Ti; C to 1 Ti; Cl to 1 Ti (×2); N to 1 Ti; H to 1 N and 1 Ti"}, "after": {"eV_against_the_top_on_the_structures_mesh": -2.65, "parting_Ti1–C2_Å": 5.71, "forming_C2–H12_Å": 1.1, "bonded": "Ti to 1 N and 4 Ti; Cl to 1 Ti (×3); N to 1 Ti"}}, "at_the_top": {"bonds_to_the_slab_Å": {"Ti1–N(s)": [2.09], "Ti1–Ti(s)": [3.03, 3.08, 3.18, 3.18], "C2–Ti(s)": [2.41], "Cl6–Ti(s)": [2.48], "Cl8–Ti(s)": [2.45], "N9–Ti(s)": [2.12], "H12–N(s)": [1.31], "H12–Ti(s)": [1.95]}, "own_bonds_Å": {"Ti1–C2": 2.52, "Ti1–H3": 2.1, "Ti1–Cl6": 2.43, "Ti1–Cl7": 2.37, "Ti1–Cl8": 2.37, "Ti1–N9": 2.08}, "bader_charge_e": -0.74, "bader_charges_e": {"Ti1": 1.83, "C2": -0.52, "Cl6": -0.66, "Cl7": -0.62, "Cl8": -0.63, "N9": -1.23}, "work_function_eV": {"clean": 3.17, "with_it": 4.88}, "d_band_centre_of_the_bonded_atoms_when_clean_eV": 0.79, "largest_move_of_a_slab_atom_Å": 0.19, "wavenumbers_cm-1": "1387i 75 81 85 105 139 145 154 179 192 216 235 240 268 277 296 344 394 407 484 512 566 630 684 718 1089 1271 1331 1425 1492 1568 2787 2912 2991 3357 3427", "structure_Å": "Ti1 0.00 0.00 2.21; C2 0.84 -2.38 2.28; H3 0.49 -1.81 3.17; H4 0.12 -3.20 2.17; H5 1.77 -2.84 2.68; Cl6 -2.31 -0.72 2.46; Cl7 0.17 -0.02 4.58; Cl8 -0.53 2.30 2.42; N9 2.03 0.42 2.13; H10 2.62 -0.24 2.65; H11 2.17 1.33 2.59; H12 1.75 -1.92 1.17; Ti(s) -0.52 2.05 -0.02; Ti(s) 2.04 0.42 0.01; Ti(s) -2.22 -0.50 -0.01; Ti(s) 0.27 -2.22 -0.05; N(s) -0.08 -0.08 0.12; N(s) 2.42 -1.75 0.07"}}, "run_times": ["a search for a fragment's poses with the learned potential PET-MAD (107 atoms): 688 s on 16 vCPUs (AMD EPYC).", "a search for a step's saddles with the learned potential PET-MAD (108 atoms): 1,513 s on 16 vCPUs (Intel Xeon).", "rev-vdW-DF2 search for a saddle and its ends in our DFT code, with the learned potential PET-MAD choosing the steps (108 atoms): 1,715 s on 16 vCPUs (Intel Xeon).", "rev-vdW-DF2 relaxation of a slab in our DFT code (96 atoms): 72 s on 16 vCPUs (Intel Xeon).", "rev-vdW-DF2 single point on a slab in our DFT code, with a search for lower electronic states, 3 runs (96 to 108 atoms): 53 to 473 s each on 16 vCPUs (AMD EPYC, Intel Xeon).", "r²SCAN+rVV10 single point on a slab in our DFT code, with a search for lower electronic states, 2 runs (96 to 108 atoms): 141 to 301 s each on 16 vCPUs (AMD EPYC).", "optB88-vdW single point on a slab in our DFT code, with a search for lower electronic states, 2 runs (96 to 108 atoms): 53 to 155 s each on 16 vCPUs (AMD EPYC, Intel Xeon).", "RPBE single point on a slab in our DFT code, with a search for lower electronic states, 2 runs (96 to 108 atoms): 125 to 252 s each on 16 vCPUs (Intel Xeon).", "searches for saddles and their ends with a learned potential, and not DFT (108 atoms): 46 s on one shared H100.", "rev-vdW-DF2 force constants of an adsorbate by finite differences in our DFT code, 2 runs (108 atoms): 488 to 959 s each on 16 vCPUs (AMD EPYC)."]}